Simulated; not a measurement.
{"formula": "HgAsP", "space_group": "R3m", "property": "Pockels effect", "method": {"name": "r²SCAN perturbation theory for χ⁽²⁾, the Raman tensors and the Born charges, and r²SCAN+rVV10 finite displacements for the vibrations at Γ, in a clamped cell at 0 K and at low optical frequency", "program": "The DFT code, with our own scripts for combining those by Veithen, Gonze and Ghosez's formula", "known_error": "In our tests on three crystals whose gaps in r²SCAN are under 1.5 eV, CdSe's r was 0.9 times the measured one, GaAs's 1.4 times, and CuCl's had the wrong sign."}, "notes": ["r is in Voigt's notation, with x along a and z along c. Symmetry gives the entries that aren't listed, and all change sign in the inverted crystal.", "Each largest value is over all polarisations of the light and directions of the field. The field's sense, which isn't given, is the one that makes r positive, and its parts' signs follow that.", "A field E changes the refractive index n by −n³rE/2.", "The tests that give the known error had no compound of Hg.", "The values leave out spin–orbit coupling.", "The remaining notes are on the crystal's structure and ground state.", "Without spin–orbit coupling, a narrow gap in r²SCAN+rVV10 of a compound of Sb, Te, Hg or Tl can be too wide as well as too narrow."], "values": {"largest_r_pm_per_V": 2.13, "largest_n3r_pm_per_V": 99.4, "largest_n3r_over_the_permittivity_along_the_field_pm_per_V": 7.39, "of_the_largest_r": {"light_polarised": "at θ = 52° from z and φ = 30° from x", "field": "at θ = 62° from z and φ = 30° from x", "electrons_part_pm_per_V": 2.02, "ions_part_pm_per_V": 0.11, "clamped_permittivity_along_the_field": 14.0, "vibrations_that_give_most": [{"frequency_cm-1": 339, "part_pm_per_V": 0.17, "kinetic_energy": "71% on P and 29% on As"}, {"frequency_cm-1": 22, "part_pm_per_V": -0.07, "kinetic_energy": "47% on As, 35% on Hg and 19% on P"}]}, "of_the_largest_n3r": {"light_polarised": "at θ = 63° from z and φ = 30° from x", "field": "at θ = 64° from z and φ = 30° from x", "refractive_index": 3.649, "r_pm_per_V": 2.05, "electrons_part_pm_per_V": 2.01, "ions_part_pm_per_V": 0.04, "vibrations_that_give_most": [{"frequency_cm-1": 339, "part_pm_per_V": 0.17, "kinetic_energy": "71% on P and 29% on As"}, {"frequency_cm-1": 22, "part_pm_per_V": -0.15, "kinetic_energy": "47% on As, 35% on Hg and 19% on P"}]}, "of_the_largest_n3r_over_the_permittivity": {"light_polarised": "at θ = 63° from z and φ = 30° from x", "field": "at θ = 43° from z and φ = 30° from x", "refractive_index": 3.645, "r_pm_per_V": 1.93, "electrons_part_pm_per_V": 1.88, "ions_part_pm_per_V": 0.04, "clamped_permittivity_along_the_field": 12.6, "vibrations_that_give_most": [{"frequency_cm-1": 339, "part_pm_per_V": 0.13, "kinetic_energy": "71% on P and 29% on As"}, {"frequency_cm-1": 22, "part_pm_per_V": -0.11, "kinetic_energy": "47% on As, 35% on Hg and 19% on P"}]}, "r_pm_per_V": {"r33": -1.38, "r51": -1.31, "r22": 0.98, "r13": -0.78}, "electrons_parts_pm_per_V": {"r33": -1.4, "r51": -1.03, "r22": 1.23, "r13": -0.74}, "ions_parts_pm_per_V": {"r33": 0.02, "r51": -0.28, "r22": -0.25, "r13": -0.04}, "refractive_indices_for_light_polarised": {"across c": 3.79, "along c": 3.225}}, "structure": {"cell": {"a": 3.413, "c": 22.104}, "sites": [["Hg", "3a", 0, 0, 0], ["As", "3a", 0, 0, 0.1948], ["P", "3a", 0, 0, 0.4689]], "relaxed_in": "r²SCAN+rVV10", "starting_structure": "a calculated one from the Alexandria database"}, "ground_state": {"method": "r²SCAN+rVV10", "program": "dft", "energy_above_hull_meV_per_atom": 63, "magnetic_order": "none"}, "notes_on_the_results": {"notes": ["The electrons' response keeps r²SCAN's own gap, which is about 0.7 eV on its k-mesh, though a mesh can miss the band edges. The cell is clamped, as above its acoustic resonances, so the part that a piezoelectric strain adds is left out.", "The remaining notes are on the crystal's structure and ground state.", "The crystal's relaxation began in space group Cm with 3 atoms in the primitive cell, and ended within 0.03 Å of the higher symmetry of space group R3m."]}, "run_times": {"this_property": ["r²SCAN DFPT Raman tensors and χ⁽²⁾ with their ground state (3 atoms, 147 k-points, 12×12×12 k-mesh for the density and further k-points of its own for the field's response): 13 min on 16 vCPUs (Intel Xeon).", "r²SCAN+rVV10 finite-difference Γ-point phonons with their ground state (3 atoms, 288 k-points): 73 s on 4 vCPUs (Intel Xeon 6975P-C).", "r²SCAN DFPT permittivity and Born charges with their ground state (3 atoms, 288 k-points, 15×15×15 k-mesh for the density and further k-points of its own for the field's response): 9.5 min on 4 vCPUs (AMD EPYC 7R43).", "Together these used 4.2 vCPU-hours."]}}